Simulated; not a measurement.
{"formula": "SnN2S2", "space_group": "C2/m", "property": "Seebeck coefficient against doping and temperature", "of": {"carriers": "holes"}, "method": {"name": "Boltzmann equation at a constant relaxation time, on r²SCAN's bands with spin–orbit coupling and without rVV10", "program": "The DFT code and BoltzTraP2 26.3.1", "known_error": "In our only tests with gaps over 1 eV in r²SCAN, on three oxides and TiCoSb, whose gaps reach 2.2 eV, it fell short of all 14 measured coefficients, typically by a third. Our checks add no k-points between the lines that a note describes, so a value can occasionally be off by several times what they show, above all where many bands cross near an edge, as in a supercell."}, "notes": ["Each mass is that of one parabolic band with as many holes and the same conductivity or Seebeck coefficient.", "While one sign of carrier conducts, the coefficient depends on how the relaxation time changes with energy, and not on its length. The second set of values has scattering in proportion to the density of states, which in doped crystals missed measurements by more, nearly always falling short, and sometimes had the wrong sign.", "Doping only moves the Fermi level in the static crystal's bands, which is crude at 10²¹ per cm³. Phonon drag and polarons are left out, and whether the crystal can be so doped or so heated isn't calculated.", "The remaining notes are on the crystal's structure and ground state.", "The gap in r²SCAN+rVV10 is typically 20 to 30% too narrow, by our tests."], "caution": "Some of these results are doubtful; see the notes after them.", "structure": {"cell": {"a": 6.34, "b": 3.655, "c": 9.993, "beta": 107.83}, "sites": [["Sn", "2a", 0, 0, 0], ["N", "4i", 0.0787, 0, 0.5425], ["S", "4i", 0.4075, 0, 0.1539]], "relaxed_in": "r²SCAN+rVV10", "starting_structure": "a calculated one from the Alexandria database"}, "values": {"net_doping_per_cm3": [1e+18, 1e+19, 1e+20, 1e+21], "seebeck_coefficient_microvolt_per_K": {"300 K": [705, 506, 308, 109], "600 K": [755, 556, 358, 158], "900 K": [787, 588, 390, 192]}, "seebeck_coefficient_with_scattering_by_density_of_states_microvolt_per_K": {"300 K": [702, 504, 307, 116], "600 K": [749, 550, 352, 149], "900 K": [772, 573, 375, 172]}, "seebeck_coefficient_by_axis_microvolt_per_K": {"best conducting": {"300 K": [709, 511, 311, 106], "600 K": [752, 554, 355, 155], "900 K": [784, 586, 388, 189]}, "second": {"300 K": [700, 501, 303, 112], "600 K": [757, 558, 360, 162], "900 K": [789, 591, 392, 194]}, "third": {"300 K": [null, null, null, null], "600 K": [1004, 806, 609, 412], "900 K": [982, 783, 584, 374]}}, "conductivity_over_relaxation_time_1e18_per_ohm_m_s": {"300 K": [0.032, 0.32, 3.2, 28], "600 K": [0.026, 0.26, 2.5, 23], "900 K": [0.02, 0.2, 2.0, 18]}, "conductivity_over_relaxation_time_by_axis_1e18_per_ohm_m_s": {"best conducting": {"300 K": [0.051, 0.51, 5.1, 46], "600 K": [0.041, 0.41, 4.0, 36], "900 K": [0.032, 0.32, 3.1, 28]}, "second": {"300 K": [0.046, 0.46, 4.5, 39], "600 K": [0.036, 0.36, 3.6, 32], "900 K": [0.029, 0.29, 2.8, 26]}, "third": {"300 K": [null, null, null, null], "600 K": [3.3e-05, 0.00033, 0.0034, 0.044], "900 K": [7.7e-05, 0.00077, 0.0078, 0.091]}}, "undoped_seebeck_coefficient_microvolt_per_K": {"900 K": -430}, "undoped_seebeck_coefficient_with_scattering_by_density_of_states_microvolt_per_K": {"900 K": -952}, "undoped_seebeck_coefficient_by_axis_microvolt_per_K": {"best conducting": {"900 K": -420}, "second": {"900 K": -442}, "third": {"900 K": -367}}, "undoped_conductivity_over_relaxation_time_1e18_per_ohm_m_s": {"900 K": 0.00016}, "undoped_conductivity_over_relaxation_time_by_axis_1e18_per_ohm_m_s": {"best conducting": {"900 K": 0.00025}, "second": {"900 K": 0.00023}, "third": {"900 K": 6.4e-07}}, "undoped_carriers_of_each_sign_per_cm3": {"900 K": 2400000000000000.0}, "fermi_level_below_the_valence_band_top_eV": {"300 K": [-0.16, -0.1, -0.04, 0.04], "600 K": [-0.36, -0.24, -0.12, 0.02], "900 K": [-0.58, -0.4, -0.22, -0.03]}, "conductivity_mass_in_electron_masses": {"300 K": [0.87, 0.87, 0.88, 1.0], "600 K": [1.1, 1.1, 1.1, 1.2], "900 K": [1.4, 1.4, 1.4, 1.5]}, "seebeck_mass_in_electron_masses": {"300 K": [5.1, 5.1, 5.0, 4.0], "600 K": [3.8, 3.8, 3.7, 3.3], "900 K": [3.2, 3.2, 3.2, 3.0]}, "highest_power_factor_over_relaxation_time_1e10_W_per_m_K2_s": {"300 K": 43, "600 K": 59, "900 K": 67}, "doping_at_that_power_factor_per_cm3": {"300 K": 4e+20, "600 K": 7e+20, "900 K": 1e+21}, "seebeck_coefficient_at_that_power_factor_microvolt_per_K": {"300 K": 185, "600 K": 188, "900 K": 192}, "gap_of_these_bands_eV": 1.98}, "ground_state": {"method": "r²SCAN+rVV10", "program": "dft", "energy_above_hull_meV_per_atom": 11, "magnetic_order": "none"}, "notes_on_the_results": {"notes": ["The bands have a gap of 1.98 eV, against a gap of 1.98 eV without spin–orbit coupling.", "Within 0.3 eV of their top, the valence bands have maxima at a point near k = (0.3, 0, −0.25) (2 valleys), at a point near k = (0.16, 0.16, −0.05) (2 valleys), at a point near k = (0, 0, 0.25) (2 valleys, 0.10 eV lower) and at a point near k = (0.01, 0.43, 0.49) (2 valleys, 0.24 eV lower). Here k is in the reciprocal axes of the conventional cell. Valleys with a barrier of under 15 meV between them count as one. Where two bands cross, the interpolation can make the crossing look like a valley.", "The sums count the calculated bands' states within 1.2 eV of the band edges, with BoltzTraP2's limit on the Fermi function's argument (fd._FD_XMAX) set to 60. For the second set, our script finds the mean squared velocity at each energy in bins of 0.005 meV, on up to eight randomly shifted k-meshes.", "BoltzTraP2 interpolated the bands from 3,204 k-points that symmetry leaves distinct, and misses further points near the edges by about 2 meV. The crystal's lattice planes lie up to 9.5 Å apart, so each k-point near a band edge was put on a line of 16 across the zone, at right angles to those planes. As a check, the sums were repeated with lines of half as many, and with a Fourier series that is smoother from one line to the next, each time with other random shifts. That changes the given tables of Seebeck coefficients and conductivities by 5% or less, with a coefficient's size taken as at least 86 μV/K and at most 500. Any that it changes by over 5%, or doesn't give, is null, as is an axis's coefficient wherever its conductivity is. So is any mass or power factor that rests on one, or itself changes by over 10%, or whose best doping isn't settled.", "The undoped values hang on the gap, and the coefficient above all on the assumption that electrons and holes have the same relaxation time. At 900 K they hold only for a perfect crystal, since a real one's defects can outnumber so few carriers. At 300 and 600 K so few carriers cross the gap that they aren't given.", "The values without an axis are for grains of all orientations side by side. In so low a symmetry the axes are the conductivity's principal ones, which are found anew at each doping and temperature. It can conduct under 5% as well along the third as it does at best, so the coefficient there is of little use.", "The highest power factor is sought among the dopings of 10¹⁷ to 10²¹ per cm³ that give the coefficient the carriers' own sign, and leave the Fermi level within 0.5 eV of the gap. At 900 K it is still rising at one of those limits.", "The remaining notes are on the crystal's structure and ground state.", "The crystal's relaxation began in space group P-1 with 5 atoms in the primitive cell, and ended within 0.03 Å of the higher symmetry of space group C2/m."]}, "run_times": {"this_property": ["r²SCAN single point, 2 runs (5 atoms): 10 s (112 k-points) and 13 s (360 k-points) on 4 vCPUs (AMD EPYC).", "r²SCAN single point with band energies, 3 runs (5 atoms, 112 k-points): from 9 s (bands at 98 k-points) to 25 s (bands at 297 k-points) on 4 vCPUs (AMD EPYC), summing to 46 s.", "r²SCAN+SOC single point with band energies, 3 runs (5 atoms, 112 k-points): from 12 s (bands at 182 k-points) to 16 s (bands at 310 k-points) on 16 vCPUs (Intel Xeon), summing to 42 s.", "r²SCAN+SOC single point with band energies, 10 runs (5 atoms, 112 k-points): from 52 s (bands at 249 k-points) to 2.6 min (bands at 248 k-points) on 4 vCPUs (Intel Xeon), summing to 14 min.", "BoltzTraP2, band interpolation and Boltzmann transport, 2 runs (5 atoms, 6 bands, 3,204 irreducible k-points): 99 s to 2.7 min each on 16 vCPUs (AMD EPYC).", "BoltzTraP2, band interpolation and Boltzmann transport (5 atoms, 6 bands, 1,604 irreducible k-points): 43 s on 4 vCPUs (AMD EPYC).", "BoltzTraP2, band interpolation and search for valleys (5 atoms, 6 bands, 721 irreducible k-points): 13 s on 4 vCPUs (AMD EPYC).", "Together these used 2.4 vCPU-hours."]}}